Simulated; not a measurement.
{"formula": "ZnCo2O4", "space_group": "Fd-3m", "property": "the gap and the moments in a hybrid functional", "method": {"name": "a hybrid functional, starting from the crystal as relaxed in r²SCAN+U (U = 2.3 eV on Co)", "program": "dft", "settings": {"hybrid": "B3LYP"}, "run_in": "B3LYP", "as_run": ["The DFT code calculated the crystal as relaxed in r²SCAN+U, with no atom moved, in B3LYP, which has 20% exact exchange at every range, with parameters fitted to molecules."], "in_general": "Bands and any moments are made self-consistent in the hybrid from the ground state's magnetic order, with atoms held and without spin–orbit coupling. The less a crystal screens, the more exact exchange it needs. In our tests against 125 nonmagnetic solids' measured gaps, HSE06 was mostly nearer where PBE0 gave under 5 eV, which averaged 0.5 too wide. PBE0 was nearer above. Beyond 6.5 eV both fell short. The DFT code gives the levels and the moments, and our own scripts find the band edges among them.", "caveats": ["If this gap lies between the filled and the empty d levels of Co, a hybrid may overstate it, since in pyrite HSE06 sets such levels over 1 eV farther apart than GW does (Zhang and Jiang, 2021, Front. Chem. 9, 747972)."]}, "structure": {"origin_choice": 2, "cell": {"a": 8.068}, "sites": [["Zn", "8a", 0.125, 0.125, 0.125], ["Co", "16d", 0.5, 0.5, 0.5], ["O", "32e", 0.2638, 0.2638, 0.2638]], "relaxed_in": "r²SCAN+U (U = 2.3 eV on Co)", "starting_structure": "a calculated one from the Materials Project"}, "values": {"band_gap_by_B3LYP_in_eV": 4.1}, "notes_on_the_results": {"notes": ["The DFT code calculated the crystal as relaxed in r²SCAN+U, with no atom moved, in B3LYP, which has 20% exact exchange at every range, with parameters fitted to molecules.", "Band gap (B3LYP): 4.10 eV, indirect, from a point near k = (0.68, 0.68, 0) to a point near k = (0.89, 0, 0). The least direct gap is 4.16 eV, at a point near k = (0.89, 0, 0). If this gap lies between the filled and the empty d levels of Co, a hybrid may overstate it, since in pyrite HSE06 sets such levels over 1 eV farther apart than GW does (Zhang and Jiang, 2021, Front. Chem. 9, 747972). r²SCAN+U's own gap is 2.62 eV, and its least direct gap is 2.69 eV. Here k is in the reciprocal axes of the conventional cell."]}, "run_times": {"this_calculation": ["B3LYP single point with band energies (14 atoms, 4×4×4 k-mesh, bands at 2 k-points): 19 s on 16 vCPUs (AMD EPYC)."]}}